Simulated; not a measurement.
{"formula": "Cr4AlSiC2", "space_group": "P-6m2", "property": "magnetocrystalline anisotropy and orbital moments", "method": {"name": "r²SCAN with spin–orbit coupling, in the projected form, by second variation, summed by tetrahedra, without the spins' canting", "program": "dft", "known_error": "On 20 ferromagnetic metals in our tests, given their measured structures and orders, it had the measured easy direction for 16 and the anisotropy constant within a factor of two for 10, but another order can reverse its sign. r²SCAN has no unique form for spins that can tilt. On 60 random magnets with small cells, in the DFT code but with smearing, older PAW data and coarser k-meshes, the spin–orbit part in its multicollinear form, which we trust less, differed from the projected form's by a median of 21%, and had the other sign for 6."}, "notes": ["The anisotropy is for 0 K, and includes the dipolar energy. We haven't tested the orbital moments against measurements.", "The remaining notes are on the crystal's structure and ground state.", "r²SCAN puts the magnetic metals Cr, Fe and Co too low in energy beside many of their compounds, so one that has been made can seem unstable, most of all where that element is among its competing phases.", "r²SCAN can give a metal moments that are too large, or that the real one lacks, and can choose the wrong order."], "caution": "The crystal's structure or ground state is in some doubt; see the notes after the results.", "values": {"anisotropy_constant_MJ_per_m3": 0.27, "anisotropy_energy_meV_per_magnetic_atom": 0.037, "easy_axis": "c", "hard_axis": "a", "direction_is_clear_of_the_k_point_error": true, "orbital_moments_μB": {"spins along c": {"Cr1": -0.007, "Cr2": -0.002}, "spins along [120]": {"Cr1": 0.0, "Cr2": 0.002}}}, "structure": {"cell": {"a": 2.866, "c": 12.349}, "sites": [["Cr", "2g", 0, 0, 0.348], ["Cr", "2h", "1/3", "2/3", 0.17], ["Al", "1a", 0, 0, 0], ["Si", "1d", "1/3", "2/3", 0.5], ["C", "2i", "2/3", "1/3", 0.2571]], "relaxed_in": "r²SCAN", "starting_structure": "a calculated one from the Open Quantum Materials Database"}, "ground_state": {"method": "r²SCAN", "program": "dft", "energy_above_hull_meV_per_atom": 36, "magnetic_order": "antiferromagnetic"}, "notes_on_the_results": {"notes": ["In the calculated order, spins are opposed in 2/3 of the Cr1–Cr2 pairs at 2.75 Å and in 2/3 of the Cr1–Cr1 pairs at 2.87 Å. An element's sites are numbered as they come in the structure. The real crystal's pattern can be another.", "Spin–orbit coupling is added to the collinear state by second variation. In r²SCAN the spin moments within atomic spheres are Cr1 ±1.31, Cr2 ±1.32, Al ±0.03, Si ±0.05, C ±0.10 μB.", "The easiest direction is c. Spins along [120] cost 0.0373 meV per magnetic atom more, and along a, the hardest, 0.0734. The barrier between the first two is K = 0.272 MJ/m³, to within about 0.014 from the k-points and how they are summed. The order has less symmetry than the crystal, and this is for the domain whose spins are reversed by the shortest step along [110] and kept by that along a.", "In meV per magnetic atom, the energy along [120] less that along c is made of +0.0176 from spin–orbit coupling in second variation with smearing, +0.0038 from removing the smearing and +0.0159 from the dipolar fields between the atoms (without a sample's shape). Half the change in each element's spin–orbit energy is Cr +0.0168, Al +0.0000, Si +0.0003, C +0.0000. That splits what two elements cause together equally between them, and would add up to the first part if second order were exact.", "Orbital moments are means over a site's atoms, projected on orthogonalised (Löwdin) atomic orbitals, in second variation, and positive where parallel to the atom's spin.", "The dipolar part is summed over the spin density of the run without spin–orbit coupling. It leaves out each atom's field on itself, taking an atom to be all the points that lie nearest to it. With touching spheres as the atoms, it would be +0.0174 meV per magnetic atom, in place of +0.0159.", "In its projected form, r²SCAN sees the spin density only along the direction that is being tested, so a tilt of the spins away from that direction has no exchange field. Symmetry lets the spins cant when they lie along some of these directions. The projected form leaves out the energy of that canting, which can exceed the whole anisotropy, and reverse its sign.", "The finest k-mesh has 2,352 points. The directions' energies are summed on it by tetrahedra, which have no smearing but converge more slowly with the k-mesh. The density, the spin and orbital moments and the elements' shares have a Gaussian smearing of 0.1 eV. The PAW data and the cutoff, of 528 eV, are the defaults of the DFT code.", "The remaining notes are on the crystal's structure and ground state.", "In its magnetic order, a distortion strains the crystal by up to 0.8% and shifts atoms by up to 0.04 Å, which is averaged out in the structure that is given."]}, "run_times": {"this_property": ["r²SCAN single point (16 atoms, 294 k-points, spin-polarised): 41 s on 4 vCPUs (Intel Xeon).", "NumPy and SciPy, dipolar sum over the spin density: 6 s on 4 vCPUs (Intel Xeon).", "r²SCAN single point with force-theorem magnetic anisotropy, continued from the converged state (16 atoms, 294 k-points, 2,352-point k-mesh for the non-self-consistent bands, spin-polarised): 12 min on 4 vCPUs (Intel Xeon).", "Together these used 50 vCPU-minutes."]}}